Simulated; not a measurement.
{"formula": "MgRh2Al", "space_group": "P4/mmm", "property": "electric field gradients and quadrupole couplings", "method": {"name": "r²SCAN", "program": "dft", "known_error": "In our tests on 74 crystals, 83 quadrupole couplings of various elements lay typically 10% from the measured ones, and within 25% four times in five, though small ones can be far off."}, "notes": ["The gradients are for atoms at rest. Vzz is the tensor's principal value of largest size. A coupling is the size of eQVzz/h, for the isotope's tabulated quadrupole moment Q (Stone, IAEA, INDC(NDS)-0833, 2021)."], "caution": "Some of these results are doubtful; see the notes after them.", "structure": {"cell": {"a": 3.013, "c": 6.126}, "sites": [["Mg", "1a", 0, 0, 0], ["Rh", "2h", 0.5, 0.5, 0.2657], ["Al", "1b", 0, 0, 0.5]], "relaxed_in": "r²SCAN", "starting_structure": "a calculated one from the Open Quantum Materials Database"}, "values": {"sites": {"Mg": {"Vzz_1e21_V_per_m2": 0.21, "asymmetry": 0.0, "isotope": "25Mg", "quadrupole_coupling_size_MHz": 0.996, "highest_NQR_line_MHz": 0.299}, "Rh": {"Vzz_1e21_V_per_m2": 0.56, "asymmetry": 0.0}, "Al": {"Vzz_1e21_V_per_m2": -0.44, "asymmetry": 0.0, "Vzz_axis": "along c", "isotope": "27Al", "quadrupole_coupling_size_MHz": 1.57, "highest_NQR_line_MHz": 0.472}}}, "ground_state": {"method": "r²SCAN", "program": "dft", "energy_above_hull_meV_per_atom": 0, "magnetic_order": "none"}, "notes_on_the_results": {"notes": ["By Löwdin's projections, Al's p orbital along the axis of Vzz holds 0.84 electrons, and the two across it 0.72 each on average. These counts move charge from anions to cations, so they compare only between sites with like neighbours, and to about 0.03 electron. In our tests an imbalance of under 0.2 electron followed the gradient poorly.", "At Mg and Rh, a coarser mesh of k-points may change the gradient by up to a quarter, or by 0.04 × 10²¹ V/m² where it is small."]}, "run_times": {"this_property": ["r²SCAN single point with electric field gradients (4 atoms, 17,576 k-points): 13 s on 16 vCPUs (AMD EPYC).", "r²SCAN single point with electric field gradients (4 atoms, 7,056 k-points): 17 s on 4 vCPUs (AMD EPYC).", "r²SCAN single point (4 atoms, 3,872 k-points): 15 s on 4 vCPUs (AMD EPYC).", "Together these used 5.6 vCPU-minutes."]}}